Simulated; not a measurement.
{"series": "Dopants on 6.25% of the Sb sites of InSb (9.0×10²⁰ cm⁻³)", "what_changes": "the dopant", "about": "These values are gathered from the members' own records, and the series may have further members that aren't given here. A pair of members is compared in the methods that have both. The methods disagree on it if two put it in opposite orders, each by more than any stated margin, and it's otherwise too close to tell if one is within that margin. Signs are counted likewise. A percentage is null where the mean size is within the margin. Agreement between methods doesn't show that they're right.", "quantities": [{"quantity": "free electrons for each dopant, with holes negative", "methods_and_checks": ["Plane-wave PAW calculations in VASP 6.6.1 (our patched build) of ordered supercells with the undoped lattice, on r²SCAN's structures (with rVV10 in a layered host), with no spin–orbit coupling. Our own script unfolds their bands onto the host's."], "agreement": {"margin": 0.15, "all methods": {"on_each_pair's_order": {"agree": 21, "disagree": 0, "too_close_to_tell": 7}}, "r²SCAN against HSE06": {"on_each_pair's_order": {"agree": 21, "disagree": 0, "too_close_to_tell": 7}, "mean_difference": 0.0, "mean_absolute_difference_as_percent_of_the_mean_size": 0.0}, "TASK against HSE06": {"on_each_pair's_order": {"agree": 21, "disagree": 0, "too_close_to_tell": 7}, "mean_difference": 0.0, "mean_absolute_difference_as_percent_of_the_mean_size": 0.0}, "LAK against HSE06": {"on_each_pair's_order": {"agree": 21, "disagree": 0, "too_close_to_tell": 7}, "mean_difference": 0.0, "mean_absolute_difference_as_percent_of_the_mean_size": 0.0}}}, {"quantity": "the gap between the cell's own filled and empty bands, at the undoped lattice, in eV"}, {"quantity": "the change in the gap between the host's band edges, at the undoped lattice, in eV", "methods_and_checks": ["Plane-wave PAW calculations in VASP 6.6.1 (our patched build) of ordered supercells with the undoped lattice, on r²SCAN's structures (with rVV10 in a layered host), with no spin–orbit coupling. Our own script unfolds their bands onto the host's. None of these functionals has the carriers' dynamical screening, which narrows a real doped crystal's gap, and only the hybrid has part of their exchange. The gap's narrowing by carriers missed our check: for Si in β-Ga₂O₃ and Zn in GaAs, HSE06 gave only about 12% of that inferred from measurements, and the meta-GGAs about 5%. For 11 isovalent dopants in tetrahedral hosts and In₂O₃, HSE06's change of gap, with the lattice free, always had the measured sign, and a median error of 0.02 eV, or 18% (15 to 34% in the meta-GGAs). It missed our check on the differences between one host's dopants. The array's shape matters. For 147 dopants in two shapes of cell, scaled to one concentration, r²SCAN's change of gap differed by a median of 0.012 eV (28% of it), and for one in ten by over 0.04 eV, or more than its own size. The edges are the host's own, at Γ and at Γ, and each is the mean of any states that the dopant splits, at one k-point of the cell. Its own states, a split-off one or another valley may lie further into the gap."], "agreement": {"margin": 0.01, "all methods": {"on_each_pair's_order": {"agree": 26, "disagree": 0, "too_close_to_tell": 2}}, "r²SCAN against HSE06": {"on_each_pair's_order": {"agree": 26, "disagree": 0, "too_close_to_tell": 2}, "mean_difference": 0.028, "mean_absolute_difference_as_percent_of_the_mean_size": 12.5}, "TASK against HSE06": {"on_each_pair's_order": {"agree": 26, "disagree": 0, "too_close_to_tell": 2}, "mean_difference": 0.0203, "mean_absolute_difference_as_percent_of_the_mean_size": 13.8}, "LAK against HSE06": {"on_each_pair's_order": {"agree": 26, "disagree": 0, "too_close_to_tell": 2}, "mean_difference": 0.0131, "mean_absolute_difference_as_percent_of_the_mean_size": 9.6}}}, {"quantity": "the change in the gap once the lattice is free, in eV", "methods_and_checks": ["Plane-wave PAW calculations in VASP 6.6.1 (our patched build) of ordered supercells with the undoped lattice, on r²SCAN's structures (with rVV10 in a layered host), with no spin–orbit coupling. Our own script unfolds their bands onto the host's. None of these functionals has the carriers' dynamical screening, which narrows a real doped crystal's gap, and only the hybrid has part of their exchange. The gap's narrowing by carriers missed our check: for Si in β-Ga₂O₃ and Zn in GaAs, HSE06 gave only about 12% of that inferred from measurements, and the meta-GGAs about 5%. For 11 isovalent dopants in tetrahedral hosts and In₂O₃, HSE06's change of gap, with the lattice free, always had the measured sign, and a median error of 0.02 eV, or 18% (15 to 34% in the meta-GGAs). It missed our check on the differences between one host's dopants. The array's shape matters. For 147 dopants in two shapes of cell, scaled to one concentration, r²SCAN's change of gap differed by a median of 0.012 eV (28% of it), and for one in ten by over 0.04 eV, or more than its own size. The edges are the host's own, at Γ and at Γ, and each is the mean of any states that the dopant splits, at one k-point of the cell. Its own states, a split-off one or another valley may lie further into the gap. To that is added the undoped host's change of gap, in r²SCAN, under the strain that would free the doped cell."], "agreement": {"margin": 0.01, "all methods": {"on_each_pair's_order": {"agree": 26, "disagree": 1, "too_close_to_tell": 1}}, "r²SCAN against HSE06": {"on_each_pair's_order": {"agree": 26, "disagree": 0, "too_close_to_tell": 2}, "mean_difference": 0.0279, "mean_absolute_difference_as_percent_of_the_mean_size": 17.5}, "TASK against HSE06": {"on_each_pair's_order": {"agree": 26, "disagree": 1, "too_close_to_tell": 1}, "mean_difference": 0.0203, "mean_absolute_difference_as_percent_of_the_mean_size": 19.4}, "LAK against HSE06": {"on_each_pair's_order": {"agree": 26, "disagree": 1, "too_close_to_tell": 1}, "mean_difference": 0.013, "mean_absolute_difference_as_percent_of_the_mean_size": 13.6}}}, {"quantity": "the Fermi level's depth into the valence band, in eV", "methods_and_checks": ["Plane-wave PAW calculations in VASP 6.6.1 (our patched build) of ordered supercells with the undoped lattice, on r²SCAN's structures (with rVV10 in a layered host), with no spin–orbit coupling. Our own script unfolds their bands onto the host's. The rise of the absorption edge, or of the Fermi level over the valence edge, missed our check: for 10 donors in oxides and GaN, HSE06's was always above the measured one, by a median of 0.24 eV, or 82%, and the meta-GGAs' by 0.23 to 0.29 eV. It had the right order in 39 of the 41 pairs of one lab's samples that differ by over 0.05 eV. Between two shapes of cell, for 120 donors and acceptors in r²SCAN, the dopant's effect on the Fermi level differed by a median of 0.006 eV (2% of its depth), and for one in ten by over 0.04 eV (9%). Its effect on the mass differed by under 4% of the mass for nine in ten."], "agreement": {"margin": 0.03, "all methods": {"on_each_pair's_order": {"agree": 2, "disagree": 0, "too_close_to_tell": 1}}, "r²SCAN against HSE06": {"on_each_pair's_order": {"agree": 2, "disagree": 0, "too_close_to_tell": 1}, "mean_difference": -0.01, "mean_absolute_difference_as_percent_of_the_mean_size": 3.4}, "TASK against HSE06": {"on_each_pair's_order": {"agree": 2, "disagree": 0, "too_close_to_tell": 1}, "mean_difference": 0.00667, "mean_absolute_difference_as_percent_of_the_mean_size": 2.2}, "LAK against HSE06": {"on_each_pair's_order": {"agree": 2, "disagree": 0, "too_close_to_tell": 1}, "mean_difference": -0.012, "mean_absolute_difference_as_percent_of_the_mean_size": 4.0}}}, {"quantity": "the holes' optical mass, in free electron masses", "methods_and_checks": ["Plane-wave PAW calculations in VASP 6.6.1 (our patched build) of ordered supercells with the undoped lattice, on r²SCAN's structures (with rVV10 in a layered host), with no spin–orbit coupling. Our own script unfolds their bands onto the host's. The masses missed our check against measured plasma energies: for 10 pairs of host and dopant, HSE06's median error was 32%, and the meta-GGAs' 19 to 34%. In HSE06, Mo in In₂O₃ got no mass, and counts as a miss. P in Ge was within 1%, Sn in In₂O₃ about 10% too light, C in GaAs 45% too heavy, and Nb in SrTiO₃ 65% too light. Two labs' masses for Al in ZnO themselves differ by a factor of 1.8. Between two shapes of cell, for 120 donors and acceptors in r²SCAN, the dopant's effect on the Fermi level differed by a median of 0.006 eV (2% of its depth), and for one in ten by over 0.04 eV (9%). Its effect on the mass differed by under 4% of the mass for nine in ten."], "agreement": {"margin": 0.03, "all methods": {"on_each_pair's_order": {"agree": 0, "disagree": 0, "too_close_to_tell": 3}}, "r²SCAN against HSE06": {"on_each_pair's_order": {"agree": 0, "disagree": 0, "too_close_to_tell": 3}, "mean_difference": 0.01, "mean_absolute_difference_as_percent_of_the_mean_size": 2.6}, "TASK against HSE06": {"on_each_pair's_order": {"agree": 0, "disagree": 0, "too_close_to_tell": 3}, "mean_difference": -0.00267, "mean_absolute_difference_as_percent_of_the_mean_size": 0.7}, "LAK against HSE06": {"on_each_pair's_order": {"agree": 0, "disagree": 0, "too_close_to_tell": 3}, "mean_difference": 0.016, "mean_absolute_difference_as_percent_of_the_mean_size": 4.1}}}, {"quantity": "the holes' optical mass over that of the undoped host's rigid bands with as many, less one, in %", "methods_and_checks": ["Plane-wave PAW calculations in VASP 6.6.1 (our patched build) of ordered supercells with the undoped lattice, on r²SCAN's structures (with rVV10 in a layered host), with no spin–orbit coupling. Our own script unfolds their bands onto the host's. Between two shapes of cell, for 120 donors and acceptors in r²SCAN, the dopant's effect on the Fermi level differed by a median of 0.006 eV (2% of its depth), and for one in ten by over 0.04 eV (9%). Its effect on the mass differed by under 4% of the mass for nine in ten."], "agreement": {"margin": 8.0, "all methods": {"on_each_pair's_order": {"agree": 0, "disagree": 0, "too_close_to_tell": 3}}, "r²SCAN against HSE06": {"on_each_pair's_order": {"agree": 0, "disagree": 0, "too_close_to_tell": 3}, "mean_difference": 0.667, "mean_absolute_difference_as_percent_of_the_mean_size": null}, "TASK against HSE06": {"on_each_pair's_order": {"agree": 0, "disagree": 0, "too_close_to_tell": 3}, "mean_difference": 0.667, "mean_absolute_difference_as_percent_of_the_mean_size": null}, "LAK against HSE06": {"on_each_pair's_order": {"agree": 0, "disagree": 0, "too_close_to_tell": 3}, "mean_difference": 1.0, "mean_absolute_difference_as_percent_of_the_mean_size": null}}}, {"quantity": "the rise of the vertical absorption edge with holes, at the undoped lattice, in eV", "methods_and_checks": ["Plane-wave PAW calculations in VASP 6.6.1 (our patched build) of ordered supercells with the undoped lattice, on r²SCAN's structures (with rVV10 in a layered host), with no spin–orbit coupling. Our own script unfolds their bands onto the host's. None of these functionals has the carriers' dynamical screening, which narrows a real doped crystal's gap, and only the hybrid has part of their exchange. The rise of the absorption edge, or of the Fermi level over the valence edge, missed our check: for 10 donors in oxides and GaN, HSE06's was always above the measured one, by a median of 0.24 eV, or 82%, and the meta-GGAs' by 0.23 to 0.29 eV. It had the right order in 39 of the 41 pairs of one lab's samples that differ by over 0.05 eV."], "agreement": {"margin": 0.03, "all methods": {"on_each_pair's_order": {"agree": 3, "disagree": 0}}, "r²SCAN against HSE06": {"on_each_pair's_order": {"agree": 3, "disagree": 0}, "mean_difference": 0.0217, "mean_absolute_difference_as_percent_of_the_mean_size": 5.3}, "TASK against HSE06": {"on_each_pair's_order": {"agree": 3, "disagree": 0}, "mean_difference": 0.03, "mean_absolute_difference_as_percent_of_the_mean_size": 7.3}, "LAK against HSE06": {"on_each_pair's_order": {"agree": 3, "disagree": 0}, "mean_difference": -0.00633, "mean_absolute_difference_as_percent_of_the_mean_size": 2.2}}}, {"quantity": "the lattice's mean linear strain over the dopants' density, in Å³", "methods_and_checks": [{"for": ["C", "N", "O", "Si", "Ge", "Bi"], "about": "r²SCAN in VASP 6.6.1 (our patched build): the stress of an ordered supercell, relaxed at the undoped lattice, over the host's stiffness. Against measured lattices, for 17 dopants in Si, Ge, diamond, GaAs, GaSb and two oxides, the median error in the strain over the dopants' density was 0.25 Å³, or 9%, with every sign right, which passed our check. In those oxides, Nb's in SrTiO₃ was 1% too large, and Sn's in In₂O₃ 37% too small. It has no layered host."}, {"for": ["S", "Se", "Te"], "about": "r²SCAN in VASP 6.6.1 (our patched build): the stress of an ordered supercell, relaxed at the undoped lattice, over the host's stiffness. Against measured lattices, for 17 dopants in Si, Ge, diamond, GaAs, GaSb and two oxides, the median error in the strain over the dopants' density was 0.25 Å³, or 9%, with every sign right, which passed our check. In those oxides, Nb's in SrTiO₃ was 1% too large, and Sn's in In₂O₃ 37% too small. It has no layered host. "}]}, {"quantity": "the scattering potential for holes, in eV Å³", "methods_and_checks": ["Plane-wave PAW calculations in VASP 6.6.1 (our patched build) of ordered supercells with the undoped lattice, on r²SCAN's structures (with rVV10 in a layered host), with no spin–orbit coupling. Our own script unfolds their bands onto the host's. The array folds host states near the valence edge onto each other, and the dopant's self-consistent potential mixes them. The scattering potential is the root-mean-square matrix element between those that first become nearly level, about 0.27 eV from the edge and 0.68 Å⁻¹ apart, times the cell's volume. Where a second band is nearly level at the same wavevector, the mean includes the element with it too, which may be zero by symmetry. In the Born approximation the rate of scattering between them goes as its square. It isn't a mobility, and says nothing of scattering between other states. It's left out where the dopant mixes them strongly with further levels. It hasn't been checked against measurements."], "agreement": {"margin": 10.0, "all methods": {"on_each_pair's_order": {"agree": 3, "disagree": 0}}, "r²SCAN against HSE06": {"on_each_pair's_order": {"agree": 3, "disagree": 0}, "mean_difference": -4.33, "mean_absolute_difference_as_percent_of_the_mean_size": 6.7}, "TASK against HSE06": {"on_each_pair's_order": {"agree": 3, "disagree": 0}, "mean_difference": -2.67, "mean_absolute_difference_as_percent_of_the_mean_size": 8.2}, "LAK against HSE06": {"on_each_pair's_order": {"agree": 3, "disagree": 0}, "mean_difference": -5.33, "mean_absolute_difference_as_percent_of_the_mean_size": 8.2}}}, {"quantity": "the scattering potential for electrons, in eV Å³", "methods_and_checks": ["Plane-wave PAW calculations in VASP 6.6.1 (our patched build) of ordered supercells with the undoped lattice, on r²SCAN's structures (with rVV10 in a layered host), with no spin–orbit coupling. Our own script unfolds their bands onto the host's. The array folds host states near the conduction edge onto each other, and the dopant's self-consistent potential mixes them. The scattering potential is the root-mean-square matrix element between those that first become nearly level, about 0.72 eV from the edge and 0.96 Å⁻¹ apart, times the cell's volume. Where a second band is nearly level at the same wavevector, the mean includes the element with it too, which may be zero by symmetry. In the Born approximation the rate of scattering between them goes as its square. It isn't a mobility, and says nothing of scattering between other states. It's left out where the dopant mixes them strongly with further levels. It hasn't been checked against measurements."], "agreement": {"margin": 10.0, "all methods": {"on_each_pair's_order": {"agree": 8, "disagree": 0, "too_close_to_tell": 2}}, "r²SCAN against HSE06": {"on_each_pair's_order": {"agree": 9, "disagree": 0, "too_close_to_tell": 1}, "mean_difference": -3.6, "mean_absolute_difference_as_percent_of_the_mean_size": 4.1}, "TASK against HSE06": {"on_each_pair's_order": {"agree": 8, "disagree": 0, "too_close_to_tell": 2}, "mean_difference": -2.2, "mean_absolute_difference_as_percent_of_the_mean_size": 8.9}, "LAK against HSE06": {"on_each_pair's_order": {"agree": 8, "disagree": 0, "too_close_to_tell": 2}, "mean_difference": -0.8, "mean_absolute_difference_as_percent_of_the_mean_size": 7.3}}}, {"quantity": "the Fermi level's depth into the conduction band, in eV", "methods_and_checks": ["Plane-wave PAW calculations in VASP 6.6.1 (our patched build) of ordered supercells with the undoped lattice, on r²SCAN's structures (with rVV10 in a layered host), with no spin–orbit coupling. Our own script unfolds their bands onto the host's. The rise of the absorption edge, or of the Fermi level over the valence edge, missed our check: for 10 donors in oxides and GaN, HSE06's was always above the measured one, by a median of 0.24 eV, or 82%, and the meta-GGAs' by 0.23 to 0.29 eV. It had the right order in 39 of the 41 pairs of one lab's samples that differ by over 0.05 eV. Between two shapes of cell, for 120 donors and acceptors in r²SCAN, the dopant's effect on the Fermi level differed by a median of 0.006 eV (2% of its depth), and for one in ten by over 0.04 eV (9%). Its effect on the mass differed by under 4% of the mass for nine in ten."], "agreement": {"margin": 0.03, "all methods": {"on_each_pair's_order": {"agree": 2, "disagree": 0, "too_close_to_tell": 1}}, "r²SCAN against HSE06": {"on_each_pair's_order": {"agree": 2, "disagree": 0, "too_close_to_tell": 1}, "mean_difference": -0.0567, "mean_absolute_difference_as_percent_of_the_mean_size": 4.8}, "TASK against HSE06": {"on_each_pair's_order": {"agree": 2, "disagree": 0, "too_close_to_tell": 1}, "mean_difference": -0.026, "mean_absolute_difference_as_percent_of_the_mean_size": 2.2}, "LAK against HSE06": {"on_each_pair's_order": {"agree": 2, "disagree": 0, "too_close_to_tell": 1}, "mean_difference": -0.136, "mean_absolute_difference_as_percent_of_the_mean_size": 11.4}}}, {"quantity": "the electrons' optical mass, in free electron masses", "methods_and_checks": ["Plane-wave PAW calculations in VASP 6.6.1 (our patched build) of ordered supercells with the undoped lattice, on r²SCAN's structures (with rVV10 in a layered host), with no spin–orbit coupling. Our own script unfolds their bands onto the host's. The masses missed our check against measured plasma energies: for 10 pairs of host and dopant, HSE06's median error was 32%, and the meta-GGAs' 19 to 34%. In HSE06, Mo in In₂O₃ got no mass, and counts as a miss. P in Ge was within 1%, Sn in In₂O₃ about 10% too light, C in GaAs 45% too heavy, and Nb in SrTiO₃ 65% too light. Two labs' masses for Al in ZnO themselves differ by a factor of 1.8. Between two shapes of cell, for 120 donors and acceptors in r²SCAN, the dopant's effect on the Fermi level differed by a median of 0.006 eV (2% of its depth), and for one in ten by over 0.04 eV (9%). Its effect on the mass differed by under 4% of the mass for nine in ten."], "agreement": {"margin": 0.02, "all methods": {"on_each_pair's_order": {"agree": 0, "disagree": 0, "too_close_to_tell": 3}}, "r²SCAN against HSE06": {"on_each_pair's_order": {"agree": 0, "disagree": 0, "too_close_to_tell": 3}, "mean_difference": 0.00567, "mean_absolute_difference_as_percent_of_the_mean_size": 2.7}, "TASK against HSE06": {"on_each_pair's_order": {"agree": 0, "disagree": 0, "too_close_to_tell": 3}, "mean_difference": 0.0157, "mean_absolute_difference_as_percent_of_the_mean_size": 7.4}, "LAK against HSE06": {"on_each_pair's_order": {"agree": 0, "disagree": 0, "too_close_to_tell": 3}, "mean_difference": 0.0113, "mean_absolute_difference_as_percent_of_the_mean_size": 5.4}}}, {"quantity": "the electrons' optical mass over that of the undoped host's rigid bands with as many, less one, in %", "methods_and_checks": ["Plane-wave PAW calculations in VASP 6.6.1 (our patched build) of ordered supercells with the undoped lattice, on r²SCAN's structures (with rVV10 in a layered host), with no spin–orbit coupling. Our own script unfolds their bands onto the host's. Between two shapes of cell, for 120 donors and acceptors in r²SCAN, the dopant's effect on the Fermi level differed by a median of 0.006 eV (2% of its depth), and for one in ten by over 0.04 eV (9%). Its effect on the mass differed by under 4% of the mass for nine in ten."], "agreement": {"margin": 8.0, "all methods": {"on_each_pair's_order": {"agree": 0, "disagree": 0, "too_close_to_tell": 3}}, "r²SCAN against HSE06": {"on_each_pair's_order": {"agree": 0, "disagree": 0, "too_close_to_tell": 3}, "mean_difference": 1.0, "mean_absolute_difference_as_percent_of_the_mean_size": null}, "TASK against HSE06": {"on_each_pair's_order": {"agree": 0, "disagree": 0, "too_close_to_tell": 3}, "mean_difference": 0.333, "mean_absolute_difference_as_percent_of_the_mean_size": null}, "LAK against HSE06": {"on_each_pair's_order": {"agree": 0, "disagree": 0, "too_close_to_tell": 3}, "mean_difference": 0.667, "mean_absolute_difference_as_percent_of_the_mean_size": null}}}, {"quantity": "the rise of the vertical absorption edge with electrons, at the undoped lattice, in eV", "methods_and_checks": ["Plane-wave PAW calculations in VASP 6.6.1 (our patched build) of ordered supercells with the undoped lattice, on r²SCAN's structures (with rVV10 in a layered host), with no spin–orbit coupling. Our own script unfolds their bands onto the host's. None of these functionals has the carriers' dynamical screening, which narrows a real doped crystal's gap, and only the hybrid has part of their exchange. The rise of the absorption edge, or of the Fermi level over the valence edge, missed our check: for 10 donors in oxides and GaN, HSE06's was always above the measured one, by a median of 0.24 eV, or 82%, and the meta-GGAs' by 0.23 to 0.29 eV. It had the right order in 39 of the 41 pairs of one lab's samples that differ by over 0.05 eV."], "agreement": {"margin": 0.03, "all methods": {"on_each_pair's_order": {"agree": 3, "disagree": 0}}, "r²SCAN against HSE06": {"on_each_pair's_order": {"agree": 3, "disagree": 0}, "mean_difference": -0.0243, "mean_absolute_difference_as_percent_of_the_mean_size": 2.2}, "TASK against HSE06": {"on_each_pair's_order": {"agree": 3, "disagree": 0}, "mean_difference": 0.034, "mean_absolute_difference_as_percent_of_the_mean_size": 3.1}, "LAK against HSE06": {"on_each_pair's_order": {"agree": 3, "disagree": 0}, "mean_difference": -0.112, "mean_absolute_difference_as_percent_of_the_mean_size": 10.3}}}]}